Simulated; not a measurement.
{"formula": "Zr2N2S", "space_group": "P6_3/mmc", "property": "infrared spectrum", "method": {"name": "r²SCAN, from the harmonic vibrations at Γ and the Born charges", "program": "dft", "known_error": "In our tests of r²SCAN on 200 measured infrared and Raman lines of 41 crystals, half of the frequencies were within 1.6% and nine in ten within 7%, soft ones worst, but no intensity was compared with a measurement."}, "notes": ["By symmetry, the optical modes are 2A1g + 2E1g + 3E2g, seen in Raman spectra alone; 2A2u + 2E1u, seen in infrared spectra alone; and 3B1g + 2B2u + 2E2u, seen in neither.", "The lines are at their harmonic, transverse frequencies. Stability away from Γ wasn't calculated. Only some are described one by one, mostly the strongest. Intensities are areas, averaged over directions and for a mole of the formula as it's written. A relative one has the largest as 100, and is null where symmetry forbids the line. Brackets give the direction of the field that is absorbed. Only the main shares of the kinetic energy are given. A line with no motion named may still stretch bonds."], "values": {"infrared_active_lines": 4, "strongest_line_cm-1": 500, "its_intensity_km_per_mol": 5389, "total_intensity_km_per_mol": 8330, "highest_polar_longitudinal_frequency_cm-1": 694, "lines": [{"frequency_cm-1": 71, "symmetry": "E2u", "relative_intensity": null, "raman_active": false, "kinetic_energy": "Zr 89%"}, {"frequency_cm-1": 224, "symmetry": "E1u (⊥ c)", "relative_intensity": 13, "raman_active": false, "kinetic_energy": "S 86%"}, {"frequency_cm-1": 249, "symmetry": "A2u (∥ c)", "relative_intensity": 20, "raman_active": false, "kinetic_energy": "S 76%, Zr 20%"}, {"frequency_cm-1": 500, "symmetry": "E1u (⊥ c)", "relative_intensity": 100, "raman_active": false, "kinetic_energy": "N 88%", "motion": "stretches Zr–N"}, {"frequency_cm-1": 537, "symmetry": "A2u (∥ c)", "relative_intensity": 22, "raman_active": false, "kinetic_energy": "N 84%", "motion": "stretches Zr–N"}, {"frequency_cm-1": 646, "symmetry": "B2u", "relative_intensity": null, "raman_active": false, "kinetic_energy": "N 87%", "motion": "stretches Zr–N"}], "all_absorbing_lines_cm-1": [224, 249, 500, 537], "their_relative_intensities": [13, 20, 100, 22]}, "structure": {"cell": {"a": 3.617, "c": 12.87}, "sites": [["Zr", "4f", "1/3", "2/3", 0.1021], ["N", "4f", "1/3", "2/3", 0.5677], ["S", "2b", 0, 0, 0.25]], "relaxed_in": "r²SCAN", "starting_structure": "a measured one from the Crystallography Open Database"}, "ground_state": {"method": "r²SCAN", "program": "dft", "energy_above_hull_meV_per_atom": 0, "magnetic_order": "none"}, "notes_on_the_results": {"notes": ["The Born charges, as means over directions and each element's atoms, are 5.06 for Zr, −3.80 for N and −2.52 for S.", "The remaining notes are on the crystal's structure and ground state.", "At its size, the gap in r²SCAN is typically 20 to 40% too narrow, by our tests, and can be under half the real one."]}, "run_times": {"this_property": ["r²SCAN DFPT Γ-point phonons, permittivity and Born charges with their ground state (10 atoms, 192 k-points, 256-point k-mesh for the field's response in a reduced basis): 70 s on 16 vCPUs (AMD EPYC)."]}}